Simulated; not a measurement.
{"formula": "La6Ge2VS14", "space_group": "P3", "property": "band gap and magnetic moments under pressure", "method": {"name": "r²SCAN, from cells of slightly less and more volume with the shape and atoms relaxed, at 0 K", "program": "dft", "known_error": "In our tests of r²SCAN on nine mostly stiff crystals without moments, the gap's dE/d ln V was on average 1.0 eV from the measured one and its dE/dP 7 meV per GPa, though a soft crystal's error per GPa can be many times that, and those tests say nothing of a magnet's slopes."}, "notes": ["The remaining notes are on the crystal's structure and ground state.", "r²SCAN can choose the wrong magnetic order, or give one to a crystal that really has none."], "caution": "Some of these results are doubtful; see the notes after them.", "values": {"gap_slope_with_pressure_meV_per_GPa": -10.6, "gap_slope_with_log_volume_eV": 0.68, "least_direct_gap_slope_with_log_volume_eV": 0.59, "log_moment_slope_with_log_volume": 0.04, "hydrostatic_bulk_modulus_GPa": 63.7}, "structure": {"cell": {"a": 10.37, "c": 5.846}, "sites": [["La", "3d", 0.0219, 0.4592, 0], ["La", "3d", 0.3102, 0.2082, 0.5031], ["Ge", "1a", 0, 0, 0.9219], ["Ge", "1b", "1/3", "2/3", 0.4142], ["V", "1c", "2/3", "1/3", 0.2688], ["S", "1a", 0, 0, 0.2942], ["S", "1b", "1/3", "2/3", 0.7869], ["S", "3d", 0.0789, 0.2251, 0.7738], ["S", "3d", 0.1887, 0.7475, 0.2675], ["S", "3d", 0.4269, 0.2474, 0.0332], ["S", "3d", 0.5096, 0.0936, 0.5003]], "relaxed_in": "r²SCAN", "starting_structure": "a guess, made by putting other elements into another crystal's structure, and relaxing or resizing it with learned potentials"}, "ground_state": {"method": "r²SCAN", "program": "dft", "energy_above_hull_meV_per_atom": 0, "band_gap_eV": 1.26, "magnetic_order": "antiferromagnetic"}, "notes_on_the_results": {"notes": ["With 2% less and more volume (steps of 0.02 in ln V), and the shape and atoms relaxed, in the same magnetic order, the pressure changes by +1.33 and −1.22 GPa, which is a bulk modulus of 63.7 GPa. Each 1% of volume changes a by 0.32% and c by 0.37%.", "The r²SCAN gap changes by −15 meV when squeezed and by +12 meV when stretched, so dE/d ln V is 0.68 eV and dE/dP is −10.6 meV per GPa.", "The least direct gap changes by −13 meV when squeezed and by +11 meV when stretched, so its dE/d ln V is 0.59 eV and its dE/dP is −9.2 meV per GPa.", "The integral of the spin density's size, which is 0.14 μB per atom, changes by −0.09% when squeezed and by +0.08% when stretched, so d ln m/d ln V is 0.04.", "A slope of under 1 eV in the volume is within the method's error, so even its sign is unsure.", "The remaining notes are on the crystal's structure and ground state.", "Without a U, the gap in r²SCAN of a compound with moments on an open d shell can be several times too narrow."]}, "run_times": {"this_property": ["r²SCAN relaxation in a fixed cell, 11 runs (46 atoms, 48 k-points, spin-polarised): from 4.0 min to 9.6 min (both of those: 3 steps) on 16 vCPUs, summing to 70 min.", "r²SCAN single point with band energies, 3 runs (46 atoms, 48 k-points, spin-polarised): from 4.5 min (bands at 73 k-points) to 5.8 min (bands at 72 k-points) on 16 vCPUs (AMD EPYC), summing to 15 min.", "Together these used 23 vCPU-hours."]}}